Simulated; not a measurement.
{"what": "Modifying a surface, as before an etch: H replaced by F, on Si(100)-(2×1), with one H on each dimer atom", "coverage": "6 exchanges in the cell, which is 5.1 per nm², or 3/4 for each (1×1) cell of the unreconstructed face", "series": "The coverage changes, through 1, 2, 4, 6 and 8 in the cell.", "method": "Plane-wave PAW DFT in our DFT code, with a smooth cutoff centred on 570 eV, a Γ-centred 3×3 mesh, a dipole correction, and Gaussian smearing of 0.02 eV, extrapolated to zero. Slabs and gases were relaxed in r²SCAN+rVV10. RPBE, rev-vdW-DF2 and HSE06 are single points on the r²SCAN+rVV10 structures and lattice, and of those only rev-vdW-DF2 has dispersion. The cell keeps the untreated lattice, so a modified layer can be strained. Energies have no zero-point, thermal or spin–orbit terms, and none is a barrier. Each slab's energy had a search for lower electronic states, spin-polarised ones included (a lighter one in HSE06). Each gas is the lowest of a few shapes, in each functional's own lowest spin, which needn't be the measured ground state.", "starting_surface": "H₂₄Si₅₆, over 118.2 Å². The slab was cut from the bulk crystal, with 7 atomic layers and an H-capped back. The lowest 2 layers and their H are held. This is the flat monohydride, whereas a wafer that was last cleaned in HF is rougher and richer in H.", "search": "Basin hopping with short anneals, on the learned potentials PET-MAD-XS and PET-MAD-S (1.6), which have no spin, tried 6,988 structures, with the added atoms on the surface, in its bonds and beneath it. The lowest structures on like materials and with other added elements were also tried here, first on a learned potential. The surface's own atoms could move, but none was added or lost beyond the exchange, which fixes only the net composition. A structure didn't count if a molecule had come off (but for a hydride that hydrogen bonds hold), if two like added atoms had bonded, if one lay among the held atoms, or if it stood over 6 Å above the starting top. DFT calculated 16 of them and relaxed 3, with PET-MAD-S choosing the optimiser's steps. The lowest in this cell needn't be the real surface's form, nor one that it can reach.", "known_errors": "This kind's check against measurements passed for structures, and missed for energies and levels. In r²SCAN+rVV10, 25 bond lengths of adatoms on metals, Si and Ge were off by a mean 1.3% (0.03 Å), and the commonest site was right in all 30 layers, though for I on Ni(100) the lowest structure was a rebuilt one, and not the measured overlayer. It overbound H, O, Cl and I on metals by a mean 12% of the bond to the free atom (0.41 eV in 14 cases, against a mark of 8%), and by 28% in the four with a halogen. On those 14, rev-vdW-DF2 erred by 12% and RPBE by 5%. They take the lowest calculated coverage, which can be below the measured one. In r²SCAN+rVV10, eight changes of a work function, ionisation energy or electron affinity were off by a mean 38% (0.51 eV, against a mark of 25%), and 11 of 12 measured signs were right. The largest error was 87% (2.6 eV), for O on diamond, where the search found a rebuilt layer that the real surface needn't have. No binding energy was checked on a semiconductor. Against nine measured enthalpies of reactions among main-group gases, the bare electronic energies were off by a mean 2% (0.16 eV) in r²SCAN+rVV10, 8% in RPBE, 5% in rev-vdW-DF2 and 2% in HSE06. Against four of tungsten's fluorides, which also lack spin–orbit coupling, r²SCAN+rVV10 overbound by a mean 7% (0.9 eV). Removal energies haven't been checked against measurements, and aren't etch rates. They can jump by several eV between coverages, with how well the hole heals. Of about 1,600 whose remaining atoms another calculation also reached, a fifth were over 10% lower with the rest in its lowest known form. RPBE's removal energies can be far below the others'. In one test each on Si, TiN and HfO₂, relaxing the slabs in RPBE at its own volume raised them by 1, 5 and 19% (up to 0.65 eV), which closed under a fifth of that difference. A second search, twice as hard and from another seed, ended over 0.05 eV a cell above or below the first in 3 of 78 plain overlayers, and in 33 of 76 rebuilt layers. Those 33 differed by a median 3% of the mean reaction energy (0.04 eV), and four by over 10%. On the same structures and one k-point, VASP differed from our DFT code by a mean 0.7% in both 173 reaction energies (0.01 eV) and 100 removal energies (0.03 eV).", "lowest_structure_in_r²SCAN+rVV10": "The added atoms lie on the surface, and break none of its back bonds.", "reaction_energies_eV (negative is downhill)": [{"reaction": "H(surface) + HF(g) → F(surface) + H₂(g)", "mean_from_the_starting_surface": {"r²SCAN+rVV10": -0.99, "RPBE": -0.82, "rev-vdW-DF2": -0.95, "HSE06": -0.8}, "methods_on_its_sign": "they agree", "mean_from_4_to_6_in_the_cell": {"r²SCAN+rVV10": -0.96, "RPBE": -0.78, "rev-vdW-DF2": -0.91, "HSE06": -0.76}}, {"reaction": "H(surface) + 1/2 F₂(g) → F(surface) + 1/2 H₂(g)", "mean_from_the_starting_surface": {"r²SCAN+rVV10": -3.81, "RPBE": -3.52, "rev-vdW-DF2": -3.66, "HSE06": -3.71}, "methods_on_its_sign": "they agree"}], "taking_off_an_atom": {"about": "The energy to take one atom of the surface into the gas, alone or with ligands from within 5 Å. PET-MAD-S ranked up to 12 unlike atoms that have enough within that reach, mostly with only their own and the nearest others, and DFT relaxed what the easiest of those left behind. That had no further search, so each value is an upper bound on its reaction's energy in this cell. A lone atom was taken from a modified site. Bonds and moves are net changes, since a like atom can drop into the hole. Only these products were tried.", "from_this_surface": [{"leaves_as": "SiF(g)", "its_unpaired_electrons_in_r²SCAN+rVV10": 1, "energy_eV": {"r²SCAN+rVV10": 6.1, "RPBE": 5.14, "rev-vdW-DF2": 5.57, "HSE06": 6.01}, "methods_on_the_sign": "they agree", "bonds_cut": {"Si–Si": 3}, "its_ligands": "It had 1 of its 1 ligand already.", "atoms_tried": 6, "largest_move_of_the_rest_Å": 1.32}, {"leaves_as": "SiF₂(g)", "its_unpaired_electrons_in_r²SCAN+rVV10": 0, "energy_eV": {"r²SCAN+rVV10": 4.97, "RPBE": 3.77, "rev-vdW-DF2": 4.18, "HSE06": 4.73}, "methods_on_the_sign": "they agree", "bonds_cut": {"Si–Si": 3, "Si–F": 1}, "its_ligands": "It had 1 of its 2 ligands, and took 1 from other atoms.", "atoms_tried": 6, "largest_move_of_the_rest_Å": 0.42}, {"leaves_as": "SiF₄(g)", "its_unpaired_electrons_in_r²SCAN+rVV10": 0, "energy_eV": {"r²SCAN+rVV10": 4.48, "RPBE": 3.61, "rev-vdW-DF2": 4.02, "HSE06": 4.33}, "methods_on_the_sign": "they agree", "bonds_cut": {"Si–Si": 3, "Si–F": 3}, "its_ligands": "It had 1 of its 4 ligands, and took 3 from other atoms.", "atoms_tried": 2, "largest_move_of_the_rest_Å": 0.58}], "from_the_starting_surface": [{"leaves_as": "SiH(g)", "its_unpaired_electrons_in_r²SCAN+rVV10": 1, "energy_eV": {"r²SCAN+rVV10": 6.92, "RPBE": 6.04, "rev-vdW-DF2": 6.48, "HSE06": 6.86}, "methods_on_the_sign": "they agree", "bonds_cut": {"Si–Si": 3}, "its_ligands": "It had 1 of its 1 ligand already.", "atoms_tried": 3, "largest_move_of_the_rest_Å": 1.04, "with_the_rest_in_its_lowest_known_form": {"about": "Another calculation reached a lower structure of the remaining atoms, by taking SiI off the surface with H replaced by I (1 in the cell). Getting there from this one may take several hops, which weren't calculated.", "energy_eV": {"r²SCAN+rVV10": 6.76, "RPBE": 5.9, "rev-vdW-DF2": 6.31, "HSE06": 6.73}}}]}, "the_modified_layer": {"about": "All in r²SCAN+rVV10, as means over each group. For the surface's own atoms, two numbers are the values before and after the modification. Bonds are judged by distance. A back bond joins two of the starting surface's atoms, other than H and terminal groups, and counts as broken once it's 25% longer or another atom has gone into it. ICOHP (more negative for a stronger covalent bond, and not a bond energy) and the bond order ICOBI come from our DFT code's own, still provisional projection, and compare only between bonds of the same elements. Bader's charges are left out where their basins are in doubt. Löwdin's depend on the projection, and show only trends.", "added_atoms": [{"atoms": "6 F, bonded to 1 Si", "height_over_those_Å": 1.5, "Bader_charge_e": -0.87, "Löwdin_charge_e": -0.46, "F–Si": {"length_Å": 1.605, "ICOHP_eV": -8.1, "ICOBI": 0.66}}], "lowest_and_highest_added_atom_over_the_starting_top_Å": [0.08, 0.1], "mean_distance_to_the_nearest_like_added_atom_Å": {"F": 3.62}, "the_surface's_atoms": [{"atoms": "6 Si, bonded to 1 F of the added atoms", "rise_Å": -0.02, "Bader_charge_e": [0.68, 0.87], "change_of_Löwdin_charge_e": 0.54, "back_bonds_an_atom": {"before": 3.0, "kept": 3.0}, "kept_back_bonds": {"to": "Si", "length_Å": [2.373, 2.376], "ICOHP_eV": [-5.35, -5.49], "ICOBI": [0.934, 0.884]}}], "broken_back_bonds_in_the_cell": 0}, "levels_eV": {"about": "The edges are the highest filled and lowest empty levels on the mesh, from the vacuum over the top face. The whole slab's are often states of its untreated back, so the upper half's take only levels with a third or more of their weight above about the starting slab's middle, and can jump by 1 eV or more as a level crosses that share. They are a thin slab's, which may be surface states, and aren't the bulk's ionisation energy or electron affinity.", "edges": {"r²SCAN+rVV10": {"before": {"whole_slab": [-5.22, -3.77], "upper_half": [-5.22, -3.77]}, "after": {"whole_slab": [-6.32, -5.05], "upper_half": [-6.32, -5.05]}}, "HSE06": {"before": {"whole_slab": [-5.46, -3.59], "upper_half": [-5.46, -3.59]}, "after": {"whole_slab": [-6.66, -4.94], "upper_half": [-6.66, -4.94]}}}, "rise_of_the_vacuum_level_over_the_held_atoms'_potential": {"r²SCAN+rVV10": 1.19, "RPBE": 1.12, "rev-vdW-DF2": 1.15, "HSE06": 1.28}}, "other_structures": {"others_that_r²SCAN+rVV10_relaxed_to_within_0.01_to_0.2_eV_a_cell": 1}, "structure": {"about": "Relaxed in r²SCAN+rVV10, in Cartesian Å, and without its 52 deepest atoms.", "cell": [[10.872, 0.0, 0.0], [0.0, 10.872, 0.0], [0.0, 0.0, 30.0]], "added": ["F 8.04 5.55 12.44", "F 2.61 0.11 12.44", "F 5.56 8.03 12.43", "F 0.12 2.60 12.43", "F 8.26 10.77 12.42", "F 2.82 5.33 12.42"], "others": ["H 5.31 2.85 12.35", "H 10.74 8.28 12.35", "Si 4.94 3.21 10.96", "Si 10.38 8.65 10.96", "Si 3.24 4.92 10.93", "Si 8.67 10.35 10.93", "Si 5.95 7.65 10.93", "Si 0.51 2.21 10.93", "Si 2.22 0.50 10.92", "Si 7.66 5.93 10.92", "Si 6.73 4.13 9.73", "Si 1.29 9.57 9.73", "Si 4.02 1.42 9.73", "Si 9.46 6.86 9.73", "Si 6.86 9.45 9.72", "Si 1.42 4.01 9.72", "Si 4.14 6.73 9.72", "Si 9.58 1.30 9.72", "Si 2.72 8.15 8.47", "Si 5.44 0.00 8.47", "Si 8.15 2.71 8.47", "Si 0.00 5.44 8.47"]}, "run_times": ["r²SCAN+rVV10 relaxation of the starting surface in our DFT code, with other functionals' single points (80 atoms): 309 s on 16 vCPUs (AMD EPYC).", "r²SCAN+rVV10 relaxations of a gas in our DFT code, with other functionals' single points, 7 runs (2 to 5 atoms): 29 to 1,851 s each on 8 vCPUs (AMD EPYC).", "relaxations with the treatment undone, on the learned potential PET-MAD-S (1.6): 96 s on 16 vCPUs (AMD EPYC).", "r²SCAN+rVV10 relaxations of the surfaces that products leave behind, in our DFT code, with other functionals' single points, 3 runs (75 to 78 atoms): 731 to 6,789 s each on 16 vCPUs (AMD EPYC).", "HSE06 single points in our DFT code, from r²SCAN+rVV10's states, 2 runs (80 atoms): 49 to 101 s each on one H200.", "a look for atoms to remove, on the learned potential PET-MAD-S (1.6): 27 s on 16 vCPUs (AMD EPYC).", "basin hopping on the learned potentials PET-MAD-XS and PET-MAD-S (1.6), 2 runs (80 atoms): 1,103 to 1,109 s each on 16 vCPUs (AMD EPYC).", "r²SCAN+rVV10 relaxations of a coverage's candidates in our DFT code, with other functionals' single points (80 atoms): 1,140 s on 16 vCPUs (AMD EPYC).", "relaxations with a learned potential, and not DFT, 2 runs (80 atoms): 1 s each on one shared H100."]}